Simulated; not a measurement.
{"formula": "Zn2Si2SbAs3", "space_group": "C2", "property": "orbital make-up of the electronic states", "method": {"name": "r²SCAN, with Löwdin's projections of the states", "program": "our DFT code", "known_error": "In our tests on 61 crystals, our DFT code and VASP agreed within 0.05 eV on a centre and 1 point on a share nine times in ten, but another choice of orbitals often changes a share by 10 to 60% of itself, and typically moves a centre by 0.1 eV, or by 0.3 for an early metal's d and 0.7 for a metal's p."}, "notes": ["Our DFT code projects the states on free atoms' orbitals, made orthogonal by Löwdin's method, and our own script averages over energy, so counts and shares are approximate.", "A shell's centre is the mean energy of the middle 80% of its filled states, over all its element's atoms, and its marks are the means around their 10% and 90% points. Its count includes its share of the bonds, so a formally empty shell has one too.", "In our tests against measurement (in arXiv:1505.05245 and arXiv:2007.11150), r²SCAN put the d states of Zn and Cd 1.6 to 3.2 eV too high.", "Energies are from the valence-band top, and states are counted down to −17 eV. A shell may have gaps between its marks, so its centre is a mean and needn't be a level. Weight in a distant band can pull a mark far out, and the centre too.", "The shares of the highest filled and the lowest empty state are means over any states that are degenerate with them. Those within 0.3 eV can differ, since a flatter band nearby can outweigh that state.", "The rest of the states lies in shells that aren't named, such as most elements' outer s, or in no orbital, as between the atoms. At the lowest empty state it is so large that the named shells are a poor description. Most metals' empty p shells aren't projected on, so their neighbours' counts and shares take in part of that weight.", "These states are calculated without spin–orbit coupling, which would split Sb 5p."], "caution": "The crystal's structure or ground state is in some doubt; see the notes after the results.", "values": {"filled_shells": {"Zn 3d": {"electrons_per_atom": 10.0, "centre_eV": -7.11, "lower_mark_eV": -7.4, "upper_mark_eV": -6.8}, "Si 3p": {"electrons_per_atom": 2.5, "centre_eV": null, "lower_mark_eV": null, "upper_mark_eV": -1.9}, "Sb 5s": {"electrons_per_atom": 1.6, "centre_eV": -9.32, "lower_mark_eV": -10.9, "upper_mark_eV": -3.9}, "Sb 5p": {"electrons_per_atom": 3.8, "centre_eV": -2.69, "lower_mark_eV": -6.6, "upper_mark_eV": -0.7}, "As 4s": {"electrons_per_atom": 1.6, "centre_eV": -11.22, "lower_mark_eV": -12.9, "upper_mark_eV": -5.1}, "As 4p": {"electrons_per_atom": 4.0, "centre_eV": -3.26, "lower_mark_eV": -7.0, "upper_mark_eV": -1.0}}, "shares_within_0.3_eV_of_the_valence_band_top_percent": {"As 4p": 58, "Sb 5p": 26, "Si 3p": 6, "Zn 3d": 3, "As 4s": 1, "the rest": 7}, "shares_within_0.3_eV_of_the_conduction_band_bottom_percent": {"Si 3p": 28, "As 4s": 15, "As 4p": 14, "Sb 5p": 4, "the rest": 38}, "shares_of_the_highest_filled_state_percent": {"As 4p": 68, "Sb 5p": 19, "Si 3p": 5, "Zn 3d": 3, "the rest": 5}, "shares_of_the_lowest_empty_state_percent": {"Si 3p": 29, "As 4s": 23, "As 4p": 8, "the rest": 40}}, "structure": {"cell": {"a": 12.498, "b": 5.71, "c": 5.738, "beta": 116.67}, "sites": [["Zn", "4c", 0.1306, 0, 0.8673], ["Si", "4c", 0.1291, 0.5255, 0.3906], ["Sb", "2a", 0, 0.2702, 0], ["As", "2b", 0, 0.755, 0.5], ["As", "4c", 0.2499, 0.2658, 0.7359]], "relaxed_in": "r²SCAN", "starting_structure": "a calculated one, made by putting other elements into a structure from the Materials Project or the Crystallography Open Database and relaxing it with the learned potential PET-OMat"}, "ground_state": {"method": "r²SCAN", "program": "our DFT code", "energy_above_hull_meV_per_atom": 32, "magnetic_order": "none"}, "notes_on_the_results": {"notes": ["Part of Si 3p lies far down, among the s bands, which pull its lower mark down to −11.4 eV, and can pull its centre too, which comes out at −4.91 eV, so neither is given as a value.", "The remaining notes are on the crystal's structure and ground state.", "Without spin–orbit coupling, a narrow gap in r²SCAN of a compound of Sb, Te, Hg or Tl can be too wide as well as too narrow."]}, "run_times": {"this_property": ["Our DFT code, r²SCAN single point with density of states (8 atoms, 5×5×5 k-mesh, 11×11×11 k-mesh for the density of states): 35 s on 16 vCPUs (AMD EPYC)."]}}